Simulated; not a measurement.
{"series": "AlN with 4 X on cation sites and 4 Y on cation sites, in a cell of 48 formula units, stress-free", "what_changes": "the element X", "about": "These values are gathered from the members' own records, and the series may have further members that aren't given here. A pair of members is compared in the methods that have both. The methods disagree on it if two put it in opposite orders, each by more than any stated margin, and it's otherwise too close to tell if one is within that margin. Signs are counted likewise. A percentage is null where the mean size is within the margin. Agreement between methods doesn't show that they're right.", "quantities": [{"quantity": "the rock salt phase's energy over the wurtzite phase's, in meV per formula unit", "methods_and_checks": ["DFT, from structures that the learned potential PET-MAD proposed. Each semilocal functional has its own relaxations, and any other method is a single point on those of r²SCAN+rVV10. Rock salt's cations are always quasi-random. The nearest checks against measurements follow, for r²SCAN+rVV10. The dopant's share past which rock salt is lower than wurtzite, against where it first appears in films: 33% off on 4 values (mark 25%). This missed our marks. It's 49% against 35 to 40% in AlScN, 37% against 58% in ZnMgO, and 19% against 30% in AlCrN."], "members": [{"member": "B", "r²SCAN+rVV10": 336.8, "r²SCAN": 368.8, "PBEsol": 256.5, "LDA": 253.6, "HSE06": 330.2}, {"member": "In", "r²SCAN+rVV10": 403.3, "r²SCAN": 446.3, "PBEsol": 311.1, "LDA": 305.3, "HSE06": 405.0}, {"member": "Ga", "r²SCAN+rVV10": 379.6, "r²SCAN": 422.3, "PBEsol": 284.6, "LDA": 277.3, "HSE06": 376.8}], "agreement": {"margin": 2.0, "all methods": {"on_each_member's_sign": {"agree": 3, "disagree": 0}, "on_each_pair's_order": {"agree": 3, "disagree": 0}}, "r²SCAN against r²SCAN+rVV10": {"on_each_member's_sign": {"agree": 3, "disagree": 0}, "on_each_pair's_order": {"agree": 3, "disagree": 0}, "mean_difference": 39.2, "mean_absolute_difference_as_percent_of_the_mean_size": 10.5, "mean_absolute_difference_in_changes_between_members_as_percent_of_their_mean_size": 16.5}, "PBEsol against r²SCAN+rVV10": {"on_each_member's_sign": {"agree": 3, "disagree": 0}, "on_each_pair's_order": {"agree": 3, "disagree": 0}, "mean_difference": -89.2, "mean_absolute_difference_as_percent_of_the_mean_size": 23.9, "mean_absolute_difference_in_changes_between_members_as_percent_of_their_mean_size": 22.1}, "LDA against r²SCAN+rVV10": {"on_each_member's_sign": {"agree": 3, "disagree": 0}, "on_each_pair's_order": {"agree": 3, "disagree": 0}, "mean_difference": -94.5, "mean_absolute_difference_as_percent_of_the_mean_size": 25.3, "mean_absolute_difference_in_changes_between_members_as_percent_of_their_mean_size": 28.7}, "HSE06 against r²SCAN+rVV10": {"on_each_member's_sign": {"agree": 3, "disagree": 0}, "on_each_pair's_order": {"agree": 3, "disagree": 0}, "mean_difference": -2.57, "mean_absolute_difference_as_percent_of_the_mean_size": 1.0, "mean_absolute_difference_in_changes_between_members_as_percent_of_their_mean_size": 12.5}}}, {"quantity": "the wurtzite phase's gap, in eV", "methods_and_checks": ["DFT, from structures that the learned potential PET-MAD proposed. Each semilocal functional has its own relaxations, and any other method is a single point on those of r²SCAN+rVV10. The gap counts a defect's level. The nearest checks against measurements follow. The HSE06 gap, against AlScN, AlBN, AlYN and ZnMgO films: 12% off on 13 values (mark 10%); the changes are 39% off; 7 of 8 go the right way. This missed our marks."], "members": [{"member": "B", "r²SCAN+rVV10": 3.95, "r²SCAN": 3.97, "PBEsol": 3.29, "LDA": 3.39, "HSE06": 4.73}, {"member": "In", "r²SCAN+rVV10": 3.5, "r²SCAN": 3.51, "PBEsol": 2.9, "LDA": 3.09, "HSE06": 4.32}, {"member": "Ga", "r²SCAN+rVV10": 3.88, "r²SCAN": 3.9, "PBEsol": 3.24, "LDA": 3.46, "HSE06": 4.69}], "agreement": {"margin": 0.03, "all methods": {"on_each_member's_sign": {"agree": 3, "disagree": 0}, "on_each_pair's_order": {"agree": 2, "disagree": 1}}, "r²SCAN against r²SCAN+rVV10": {"on_each_member's_sign": {"agree": 3, "disagree": 0}, "on_each_pair's_order": {"agree": 3, "disagree": 0}, "mean_difference": 0.0167, "mean_absolute_difference_as_percent_of_the_mean_size": 0.4, "mean_absolute_difference_in_changes_between_members_as_percent_of_their_mean_size": 2.2}, "PBEsol against r²SCAN+rVV10": {"on_each_member's_sign": {"agree": 3, "disagree": 0}, "on_each_pair's_order": {"agree": 3, "disagree": 0}, "mean_difference": -0.633, "mean_absolute_difference_as_percent_of_the_mean_size": 16.8, "mean_absolute_difference_in_changes_between_members_as_percent_of_their_mean_size": 13.3}, "LDA against r²SCAN+rVV10": {"on_each_member's_sign": {"agree": 3, "disagree": 0}, "on_each_pair's_order": {"agree": 2, "disagree": 1}, "mean_difference": -0.463, "mean_absolute_difference_as_percent_of_the_mean_size": 12.3, "mean_absolute_difference_in_changes_between_members_as_percent_of_their_mean_size": 33.3}, "HSE06 against r²SCAN+rVV10": {"on_each_member's_sign": {"agree": 3, "disagree": 0}, "on_each_pair's_order": {"agree": 3, "disagree": 0}, "mean_difference": 0.803, "mean_absolute_difference_as_percent_of_the_mean_size": 21.3, "mean_absolute_difference_in_changes_between_members_as_percent_of_their_mean_size": 8.9}}}, {"quantity": "the barrier to uniform reversal by the layered hexagonal structure, in meV per formula unit", "methods_and_checks": ["DFT, from structures that the learned potential PET-MAD proposed. Each semilocal functional has its own relaxations, and any other method is a single point on those of r²SCAN+rVV10. A barrier is its top over the starting state, so it leaves out the larger climb from any lower structure on the way. Barriers have no measured values. The nearest checks against measurements follow, for r²SCAN+rVV10. The steepest slope of a uniform reversal's energy against its polarisation, in stress-free cells, against alloy films' coercive fields: 4.0 times as large on 9 values (mark 50%). This missed our marks. In clamped AlScN it's 6 times. Films switch by nuclei and moving walls. That slope's relative changes, against those of coercive fields: the changes are 39% off; 12 of 14 go the right way. This met our marks."], "members": [{"member": "B", "r²SCAN+rVV10": 273.2, "r²SCAN": 280.5, "PBEsol": 236.2, "LDA": 239.4, "HSE06": 270.9}, {"member": "In", "r²SCAN+rVV10": 263.5, "r²SCAN": 272.8, "PBEsol": 224.2, "LDA": 225.6, "HSE06": 260.5}, {"member": "Ga", "r²SCAN+rVV10": 246.7, "r²SCAN": 256.2, "PBEsol": 208.3, "LDA": 209.3, "HSE06": 242.9}], "agreement": {"margin": 2.0, "all methods": {"on_each_member's_sign": {"agree": 3, "disagree": 0}, "on_each_pair's_order": {"agree": 3, "disagree": 0}}, "r²SCAN against r²SCAN+rVV10": {"on_each_member's_sign": {"agree": 3, "disagree": 0}, "on_each_pair's_order": {"agree": 3, "disagree": 0}, "mean_difference": 8.7, "mean_absolute_difference_as_percent_of_the_mean_size": 3.3, "mean_absolute_difference_in_changes_between_members_as_percent_of_their_mean_size": 8.3}, "PBEsol against r²SCAN+rVV10": {"on_each_member's_sign": {"agree": 3, "disagree": 0}, "on_each_pair's_order": {"agree": 3, "disagree": 0}, "mean_difference": -38.2, "mean_absolute_difference_as_percent_of_the_mean_size": 14.6, "mean_absolute_difference_in_changes_between_members_as_percent_of_their_mean_size": 8.7}, "LDA against r²SCAN+rVV10": {"on_each_member's_sign": {"agree": 3, "disagree": 0}, "on_each_pair's_order": {"agree": 3, "disagree": 0}, "mean_difference": -36.4, "mean_absolute_difference_as_percent_of_the_mean_size": 13.9, "mean_absolute_difference_in_changes_between_members_as_percent_of_their_mean_size": 15.5}, "HSE06 against r²SCAN+rVV10": {"on_each_member's_sign": {"agree": 3, "disagree": 0}, "on_each_pair's_order": {"agree": 3, "disagree": 0}, "mean_difference": -3.03, "mean_absolute_difference_as_percent_of_the_mean_size": 1.2, "mean_absolute_difference_in_changes_between_members_as_percent_of_their_mean_size": 5.7}}}, {"quantity": "the barrier on the lowest free path found, in meV per formula unit", "methods_and_checks": ["DFT, from structures that the learned potential PET-MAD proposed. Each semilocal functional has its own relaxations, and any other method is a single point on those of r²SCAN+rVV10. A barrier is its top over the starting state, so it leaves out the larger climb from any lower structure on the way. On a free path the rows of atoms needn't reverse in step, so its barrier depends on the cell's size. The main method is r²SCAN+rVV10. The other methods have only the saddle that is highest in the main one. Barriers have no measured values. The nearest checks against measurements follow, for r²SCAN+rVV10. The steepest slope of a uniform reversal's energy against its polarisation, in stress-free cells, against alloy films' coercive fields: 4.0 times as large on 9 values (mark 50%). This missed our marks. In clamped AlScN it's 6 times. Films switch by nuclei and moving walls. That slope's relative changes, against those of coercive fields: the changes are 39% off; 12 of 14 go the right way. This met our marks."], "members": [{"member": "B", "r²SCAN+rVV10": 71.9, "r²SCAN": 69.5, "PBEsol": 68.3, "LDA": 72.6, "HSE06": 68.5}, {"member": "In", "r²SCAN+rVV10": 82.9, "r²SCAN": 79.7, "PBEsol": 80.2, "LDA": 83.8, "HSE06": 79.6}, {"member": "Ga", "r²SCAN+rVV10": 78.1, "r²SCAN": 74.3, "PBEsol": 76.8, "LDA": 80.1, "HSE06": 74.4}], "agreement": {"margin": 2.0, "all methods": {"on_each_member's_sign": {"agree": 3, "disagree": 0}, "on_each_pair's_order": {"agree": 3, "disagree": 0}}, "r²SCAN against r²SCAN+rVV10": {"on_each_member's_sign": {"agree": 3, "disagree": 0}, "on_each_pair's_order": {"agree": 3, "disagree": 0}, "mean_difference": -3.13, "mean_absolute_difference_as_percent_of_the_mean_size": 4.0, "mean_absolute_difference_in_changes_between_members_as_percent_of_their_mean_size": 12.7}, "PBEsol against r²SCAN+rVV10": {"on_each_member's_sign": {"agree": 3, "disagree": 0}, "on_each_pair's_order": {"agree": 3, "disagree": 0}, "mean_difference": -2.53, "mean_absolute_difference_as_percent_of_the_mean_size": 3.3, "mean_absolute_difference_in_changes_between_members_as_percent_of_their_mean_size": 20.9}, "LDA against r²SCAN+rVV10": {"on_each_member's_sign": {"agree": 3, "disagree": 0}, "on_each_pair's_order": {"agree": 3, "disagree": 0}, "mean_difference": 1.2, "mean_absolute_difference_as_percent_of_the_mean_size": 1.5, "mean_absolute_difference_in_changes_between_members_as_percent_of_their_mean_size": 11.8}, "HSE06 against r²SCAN+rVV10": {"on_each_member's_sign": {"agree": 3, "disagree": 0}, "on_each_pair's_order": {"agree": 3, "disagree": 0}, "mean_difference": -3.47, "mean_absolute_difference_as_percent_of_the_mean_size": 4.5, "mean_absolute_difference_in_changes_between_members_as_percent_of_their_mean_size": 3.6}}}, {"quantity": "the polarisation that reverses by the layered hexagonal structure, in μC/cm²", "methods_and_checks": ["DFT, from structures that the learned potential PET-MAD proposed. Each semilocal functional has its own relaxations, and any other method is a single point on those of r²SCAN+rVV10. The nearest checks against measurements follow, for r²SCAN+rVV10. The polarisation, against the remanent one of AlScN, AlBN, AlYN, AlGdN, GaScN and ZnMgO films: 7% off on 15 values (mark 10%); the changes are 37% off; 6 of 6 go the right way. This met our marks."], "members": [{"member": "B", "r²SCAN+rVV10": 131.2, "r²SCAN": 130.9, "PBEsol": 130.1, "LDA": 132.5}, {"member": "In", "r²SCAN+rVV10": 125.4, "r²SCAN": 125.2, "PBEsol": 124.7, "LDA": 126.7}, {"member": "Ga", "r²SCAN+rVV10": 128.2, "r²SCAN": 128.0, "PBEsol": 127.2, "LDA": 129.2}], "agreement": {"margin": 0.3, "all methods": {"on_each_member's_sign": {"agree": 3, "disagree": 0}, "on_each_pair's_order": {"agree": 3, "disagree": 0}}, "r²SCAN against r²SCAN+rVV10": {"on_each_member's_sign": {"agree": 3, "disagree": 0}, "on_each_pair's_order": {"agree": 3, "disagree": 0}, "mean_difference": -0.233, "mean_absolute_difference_as_percent_of_the_mean_size": 0.2, "mean_absolute_difference_in_changes_between_members_as_percent_of_their_mean_size": 1.7}, "PBEsol against r²SCAN+rVV10": {"on_each_member's_sign": {"agree": 3, "disagree": 0}, "on_each_pair's_order": {"agree": 3, "disagree": 0}, "mean_difference": -0.933, "mean_absolute_difference_as_percent_of_the_mean_size": 0.7, "mean_absolute_difference_in_changes_between_members_as_percent_of_their_mean_size": 6.9}, "LDA against r²SCAN+rVV10": {"on_each_member's_sign": {"agree": 3, "disagree": 0}, "on_each_pair's_order": {"agree": 3, "disagree": 0}, "mean_difference": 1.2, "mean_absolute_difference_as_percent_of_the_mean_size": 0.9, "mean_absolute_difference_in_changes_between_members_as_percent_of_their_mean_size": 5.2}}}]}